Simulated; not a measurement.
{"formula": "Ag2GaAlTe4", "space_group": "I-4", "property": "point defect", "of": {"defect": "Ga on Al's site"}, "method": {"name": "HSE06 supercell at one k-point, with the atoms held where r²SCAN+rVV10 left them after a search in PBEsol, and corrected for its size", "program": "VASP 6.6.1, with our DFT code for the band gap and the permittivities, and pydefect 0.10.1 for the correction", "known_error": "This sort of defect wasn't checked systematically, but donors' levels deeper than 0.1 eV were 0.3 eV from measured ones on average, and anion vacancies' 0.5 eV."}, "notes": ["Charges from +2 to −2 were calculated, in a supercell of 48 atoms whose images lie 11.7 Å apart. There, at one mean-value k-point, away from Γ, VASP relaxed 14 defect structures with PBEsol, and then, with r²SCAN+rVV10, the best at each charge that the defect held. A relaxation stops, often at its first step in the second functional, once it is predicted to gain under 4 meV more in the first or 8 meV in the second, and that gain is counted. One that runs out of steps may have up to 50 meV left. The size correction (after Kumagai and Oba) uses a static permittivity of 10.6 to 10.8 by axis.", "An electron that might trap itself beside it wasn't sought. Only the nearest neighbours are listed, so longer bonds may be left out.", "The remaining notes are on the crystal's structure and ground state.", "r²SCAN+rVV10 puts Cu's and Ag's filled d levels too high, so such a compound's gap is typically 0.6 to 1.1 eV too narrow, and can close.", "With spin–orbit coupling a gap in r²SCAN+rVV10 is usually too narrow, so it needn't be nearer the real one than the gap without."], "structure": {"cell": {"a": 6.339, "c": 12.021}, "sites": [["Ag", "2a", 0, 0, 0], ["Ag", "2c", 0, 0.5, 0.25], ["Ga", "2b", 0, 0, 0.5], ["Al", "2d", 0, 0.5, 0.75], ["Te", "8g", 0.2305, 0.25, 0.6254]], "relaxed_in": "r²SCAN+rVV10", "starting_structure": "a calculated one from the Open Quantum Materials Database"}, "values": {"host_band_gap_eV": 1.64, "stable_charges": [0], "transition_levels": []}, "ground_state": {"method": "r²SCAN+rVV10", "program": "our DFT code", "energy_above_hull_meV_per_atom": 1, "magnetic_order": "none"}, "notes_on_the_results": {"notes": ["VASP then ran HSE06 on two of the defect's structures and on the perfect cell, with the atoms held. Those are the states that were stable in r²SCAN or might become so, and the hybrid hasn't tested any other charge. The valence-band top is the perfect cell's highest level, moved by r²SCAN's step from its k-point to the true top, and the gap of 1.6 eV is HSE06's by our DFT code. These values leave out spin–orbit coupling, which narrows the ground state's gap by 0.17 eV.", "The defect is neutral at every Fermi level, with no level found in the gap. No positive state was found to be stable in the gap. No negative state was found to be stable in the gap.", "Counting from the valence-band top, the study from r²SCAN+rVV10's energies, in the same gap, has no level in the gap.", "At a charge of 0, it has 4 Te at 2.63 Å, where Al had 4 Te at 2.62 Å."]}, "run_times": {"this_property": ["Our DFT code, r²SCAN single point, 2 runs (8 atoms): 11 s (36 k-points) and 14 s (144 k-points) on 4 vCPUs.", "Our DFT code, r²SCAN single point with band energies, 3 runs (8 atoms): from 9 s (75 k-points, bands at 4 k-points) to 19 s (36 k-points, bands at 62 k-points) on 4 vCPUs (AMD EPYC), summing to 39 s.", "Our DFT code, HSE06 single point with band energies (8 atoms, 75 k-points, bands at 4 k-points): 2.1 min on 16 vCPUs (AMD EPYC).", "Our DFT code, r²SCAN DFPT Γ-point phonons, permittivity and Born charges with their ground state (8 atoms, 5×5×5 k-mesh, 7×7×7 k-mesh for the density and further k-points of its own for the field's response): 86 s on 16 vCPUs (AMD EPYC).", "pydefect, finite-size charge corrections, 16 runs: 2 s each on 4 vCPUs, summing to 32 s.", "Its runs, timed or not, include those on the perfect crystal, and the semilocal search for the defect's structures."]}}